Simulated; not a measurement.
{"formula": "Ba2Ag3AlSn4", "space_group": "P-4m2", "property": "plasma frequency and Fermi velocity", "method": {"name": "r²SCAN", "program": "The DFT code and BoltzTraP2 26.3.1", "known_error": "In our tests on 28 metals, its plasma frequencies missed the measured ones by 13% in the median and were mostly too high, most of all in the magnets Fe and FeSn, at 1.7 and 2.6 times the measured."}, "notes": ["BoltzTraP2 interpolated the bands from 3360 irreducible k-points. The sums over the Fermi surface are at 300 K, without spin–orbit coupling. The plasma frequency is Drude's, unscreened. All electrons are taken to have one mean free path λ, which isn't calculated. Correlations that make electrons heavier are left out."], "structure": {"cell": {"a": 4.7, "c": 12.071}, "sites": [["Ba", "2g", 0, 0.5, 0.2464], ["Ag", "1a", 0, 0, 0], ["Ag", "2g", 0, 0.5, 0.638], ["Al", "1b", 0.5, 0.5, 0], ["Sn", "1c", 0.5, 0.5, 0.5], ["Sn", "1d", 0, 0, 0.5], ["Sn", "2g", 0, 0.5, 0.8686]], "relaxed_in": "r²SCAN", "starting_structure": "a calculated one from the Alexandria database"}, "values": {"plasma_frequency_eV": 4.33, "rms_fermi_velocity_1e5_m_per_s": 6.86, "resistivity_times_mean_free_path_1e-16_ohm_m2": 20.1, "lowest_plasma_frequency_eV": 2.2, "highest_plasma_frequency_eV": 5.07, "resistivity_times_mean_free_path_along_best_axis_1e-16_ohm_m2": 15.2, "resistivity_times_mean_free_path_along_worst_axis_1e-16_ohm_m2": 54.8}, "ground_state": {"method": "r²SCAN", "program": "dft", "energy_above_hull_meV_per_atom": 15, "magnetic_order": "none"}, "notes_on_the_results": {"notes": ["The plasma frequency is 5.07 eV in the ab plane and 2.20 along c, with a root mean square of 4.33. On their own k-mesh, these sums have 0.41 states per eV and atom at the Fermi level.", "The resistivity times λ is 15.2 × 10⁻¹⁶ Ω m² in the ab plane and 54.8 along c, with a harmonic mean of 20.1."]}, "run_times": {"this_property": ["r²SCAN single point with band energies (10 atoms, 196 k-points, bands at 40 k-points): 26 s on 4 vCPUs (AMD EPYC).", "r²SCAN single point with band energies, 12 runs (10 atoms, 196 k-points): from 14 s (bands at 90 k-points) to 66 s (bands at 1,320 k-points) on 16 vCPUs (AMD EPYC), summing to 8.0 min.", "BoltzTraP2, band interpolation and Boltzmann transport, 5 runs (10 atoms, 5 bands): from 5 s (40 irreducible k-points) to 13 s (1,320 irreducible k-points) on 4 vCPUs (Intel Xeon), summing to 38 s.", "BoltzTraP2, band interpolation and Boltzmann transport (10 atoms, 5 bands, 3,360 irreducible k-points): 70 s on 32 vCPUs (Intel Xeon).", "Together these used 2.8 vCPU-hours."]}}